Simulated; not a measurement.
{"formula": "C9H9N3O2S2", "space_group": "P-1", "property": "relaxed structure and formation energy", "method": {"name": "r²SCAN+rVV10", "program": "dft", "known_error": "On molecular and organic crystals with hydrogen in our tests, none with a Hubbard U, it put 14 formation energies 0.1 eV per atom below their measured enthalpies, and made volumes 5% too small, on average. Its competing phases and elements may have used any of our builds. Put on one zero, their energies agreed within 0.13 meV per atom in nine of ten, but about one magnetic run in fifty ended in another state."}, "notes": ["The hull is built from a list of measured and predicted phases of these elements, in the same method. Most of those were relaxed by a learned potential and then loosely by DFT, which in a few left the potential's cell as it was.", "The formation energy leaves out zero-point energy, which matters with so much hydrogen, and in our tests those of compounds rich in N–H bonds lay 0.06 to 0.19 eV per atom below their measured enthalpies.", "The cohesive energy is relative to free atoms, and not to free molecules.", "An organic compound can lie far above the hull and still keep, since its bonds change only over high barriers.", "The groups are judged by their atoms' distances, and leave out bonds to metals.", "A label such as C1 counts that element's sites, in the structure's order.", "The formation energy is relative to graphite, H₂ molecules, O₂ molecules, N₂ molecules and orthorhombic S₈.", "Our list of phases has no other structure of this formula, so none was compared.", "In a crystal of molecules, the gap in r²SCAN+rVV10 was typically 35 to 45% narrower than by G₀W₀ in our tests."], "structure": {"cell": {"a": 6.441, "b": 7.673, "c": 11.076, "alpha": 74.91, "beta": 85.05, "gamma": 74.43}, "sites": [["C", "2i", 0.0299, 0.3349, 0.3774], ["C", "2i", 0.1075, 0.2305, 0.9755], ["C", "2i", 0.1515, 0.6844, 0.6871], ["C", "2i", 0.1999, 0.1669, 0.8718], ["C", "2i", 0.2259, 0.2955, 0.0453], ["C", "2i", 0.323, 0.3009, 0.5146], ["C", "2i", 0.4126, 0.1716, 0.8389], ["C", "2i", 0.4677, 0.7625, 0.0926], ["C", "2i", 0.4384, 0.2975, 0.012], ["H", "2i", 0.0568, 0.7735, -0.0038], ["H", "2i", 0.1006, 0.8056, 0.7269], ["H", "2i", 0.1092, 0.1143, 0.8176], ["H", "2i", 0.2079, 0.5581, 0.761], ["H", "2i", 0.1544, 0.3424, 0.1271], ["H", "2i", 0.2841, 0.7069, 0.6218], ["H", "2i", 0.3029, 0.7617, 0.1211], ["H", "2i", 0.3581, 0.5575, 0.4059], ["H", "2i", 0.4685, 0.657, 0.9309], ["O", "2i", 0.232, 0.9477, 0.2765], ["O", "2i", 0.4465, 0.947, 0.6932], ["N", "2i", 0.1165, 0.4742, 0.3414], ["N", "2i", 0.2788, 0.4531, 0.4185], ["N", "2i", 0.4797, 0.2749, 0.5914], ["S", "2i", 0.1455, 0.1667, 0.51], ["S", "2i", 0.4613, 0.9075, 0.2917]], "relaxed_in": "r²SCAN+rVV10", "before_relaxation": {"source": "a measured one from the Crystallography Open Database", "space_group": "P-1", "cell": {"a": 6.512, "b": 7.94, "c": 11.213, "alpha": 75.67, "beta": 86.6, "gamma": 75.93}, "sites": [["C", "2i", 0.0329, 0.3327, 0.3774], ["C", "2i", 0.1333, 0.2362, 0.9684], ["C", "2i", 0.1464, 0.6906, 0.6879], ["C", "2i", 0.2149, 0.1784, 0.8649], ["C", "2i", 0.2538, 0.2914, 0.0391], ["C", "2i", 0.3221, 0.3046, 0.5142], ["C", "2i", 0.4228, 0.1792, 0.8337], ["C", "2i", 0.4548, 0.7641, 0.0953], ["C", "2i", 0.4601, 0.2905, 0.0084], ["H", "2i", 0.004, 0.763, 0.012], ["H", "2i", 0.106, 0.792, 0.724], ["H", "2i", 0.14, 0.133, 0.82], ["H", "2i", 0.19, 0.588, 0.753], ["H", "2i", 0.195, 0.332, 0.108], ["H", "2i", 0.27, 0.71, 0.635], ["H", "2i", 0.31, 0.769, 0.118], ["H", "2i", 0.341, 0.532, 0.416], ["H", "2i", 0.446, 0.679, 0.937], ["O", "2i", 0.2377, 0.9346, 0.282], ["O", "2i", 0.4406, 0.969, 0.6872], ["N", "2i", 0.1148, 0.4691, 0.3429], ["N", "2i", 0.2774, 0.4509, 0.4219], ["N", "2i", 0.4785, 0.2827, 0.5911], ["S", "2i", 0.149, 0.173, 0.5069], ["S", "2i", 0.4626, 0.8938, 0.2964]]}}, "values": {"formation_energy_eV_per_atom": -0.124, "energy_above_hull_meV_per_atom": 266, "cohesive_energy_eV_per_atom": 4.79, "band_gap_eV": 3.46, "gap_is_direct": false, "least_direct_gap_eV": 3.53, "density_g_per_cm3": 1.67, "volume_Å3_per_atom": 10.18, "magnetic_order": "none", "covalent_groups_of_non_metals_per_formula_unit": {"C9H9N3O2S2": 1}, "dimensions_of_bonding": 0, "is_polar": false, "nearest_neighbours_Å": {"H–N": 1.03, "C–H": 1.08, "C–N": 1.29, "C–C": 1.39, "O–S": 1.44, "C–S": 1.74}, "neighbours": {"C1": "1 N at 1.29 Å, 1 C at 1.48 Å (N–C–C 124°) and 1 S at 1.75 Å", "C2, C4, C5, C8 and C9": "1 H at 1.08 Å and 2 C at 1.39 Å (C–C–C 118 to 121°)", "C3": "3 H at 1.09 Å and 1 C at 1.48 Å", "C6": "2 N at 1.32 and 1.34 Å (120° apart) and 1 S at 1.74 Å", "C7": "2 C at 1.39 Å (122° apart) and 1 S at 1.76 Å", "H1, H2, H3, H4, H5, H6, H7 and H9": "1 C at 1.08 to 1.09 Å", "H8": "1 N at 1.03 Å, facing 1 N at 1.87 Å (N–H···N 171°)", "O1 and O2": "1 S at 1.44 to 1.45 Å", "N1": "1 C at 1.29 Å and 1 N at 1.36 Å (C–N–N 110°)", "N2": "1 H at 1.03 Å, 1 C at 1.34 Å and 1 N at 1.36 Å (C–N–N 118°)", "N3": "1 C at 1.32 Å and 1 S at 1.62 Å (C–N–S 122°)", "S1": "2 C at 1.74 and 1.75 Å (89° apart)", "S2": "2 O at 1.44 and 1.45 Å (119° apart), 1 N at 1.62 Å and 1 C at 1.76 Å"}, "lowest_mixture_of_other_formulas": [{"formula": "NH4CH2O2N", "space_group": "Ibam", "share_of_atoms": 0.409, "formation_energy_eV_per_atom": -0.731, "structure_is_from": "the Materials Project"}, {"formula": "C", "share_of_atoms": 0.323}, {"formula": "(NH4)2S5", "space_group": "P2_1/c", "share_of_atoms": 0.236, "formation_energy_eV_per_atom": -0.3, "structure_is_from": "the Materials Project"}, {"formula": "(NH4)2SO4", "space_group": "Pna2_1", "share_of_atoms": 0.021, "formation_energy_eV_per_atom": -0.92, "structure_is_from": "the Materials Project"}, {"formula": "N2", "space_group": "P4_2/mnm", "share_of_atoms": 0.011, "formation_energy_eV_per_atom": -0.047, "structure_is_from": "the Materials Project"}], "energy_above_that_mixture_meV_per_atom": 266}, "measured": ["Measured at an unlisted temperature: a = 6.512 Å, b = 7.940 Å, c = 11.213 Å, α = 75.67°, β = 86.60° and γ = 75.93° (Crystal Structure Report Archive 190, 2000; COD 1519282). The relaxed volume is 6.6% smaller. In the measured cell, the relaxed fractional coordinates put every atom but H within 0.20 Å of its measured place, and every H within 0.40 Å. A measured place of H is often rough, above all where it was found with X-rays, which hardly see H and put it too near the atom that it is bonded to."], "notes_on_the_results": {"notes": ["DFT reaches this structure both by itself and after a learned potential has taken the relaxation's first steps. No distortion of lower symmetry was looked for, except any that an order of spins or orbitals brings, so the crystal may be unstable against one.", "Its volume ends 7% smaller than in the measured structure from which it began. The calculation leaves out thermal and zero-point expansion.", "The strongest bonds, judged by their lengths, form separate C₉H₉O₂N₃S₂ groups, and the shortest contact between those is H–N at 1.87 Å. Between atoms other than H it is N–N at 2.89 Å.", "No moments survive from a start with parallel spins.", "The band gap is indirect, from the zone-boundary point k = (0.5, 0.5, 0.5) to the zone-boundary point k = (0.5, 0.5, 0). At their nearest, the two edges' k-points lie 0.29 Å⁻¹ apart. The least direct gap lies at the zone-boundary point k = (0.5, 0.5, 0). Here k is in the reciprocal axes of the conventional cell."]}, "run_times": {"relaxation_and_ground_state": ["The learned potential PET-MAD, first guess at the structure, which DFT may not use (50 atoms): 27 s on 4 vCPUs (Intel Xeon).", "r²SCAN+rVV10 single point, 2 runs (50 atoms, spin-polarised): 11 s (18 k-points) and 13 s (24 k-points) on 16 vCPUs (AMD EPYC).", "r²SCAN+rVV10 relaxation, 3 runs (50 atoms): from 23 s (12 k-points, 12 steps) to 34 s (18 k-points, 14 steps) on 16 vCPUs, summing to 82 s.", "r²SCAN+rVV10 single point with band energies, 3 runs (50 atoms, 24 k-points): from 13 s (bands at 30 k-points) to 22 s (bands at 111 k-points) on 16 vCPUs (AMD EPYC), summing to 50 s.", "Together these used 43 vCPU-minutes."]}}